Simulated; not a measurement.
{"formula": "Ca6Ge2NF", "space_group": "Fm-3m", "property": "Seebeck coefficient against doping and temperature", "of": {"carriers": "holes"}, "method": {"name": "Boltzmann equation at a constant relaxation time, on HSE06's bands with spin–orbit coupling, as our own script fitted them to its levels and r²SCAN's", "program": "The DFT code and BoltzTraP2 26.3.1", "known_error": "In our tests on 16 doped crystals with gaps under 1 eV in r²SCAN, it missed 66 measured coefficients by 20 μV/K in the median, and nine in ten by under 70."}, "notes": ["Each mass is that of one parabolic band with as many holes and the same conductivity or Seebeck coefficient. Those are of the holes alone, and count the undoped crystal's own among them.", "While one sign of carrier conducts, the coefficient depends on how the relaxation time changes with energy, and not on its length. The second set of values has scattering in proportion to the density of states, which in doped crystals missed measurements by more, nearly always falling short, and sometimes had the wrong sign.", "Doping only moves the Fermi level in the static crystal's bands, which is crude at 10²¹ per cm³. Phonon drag and polarons are left out, and whether the crystal can be so doped or so heated isn't calculated."], "caution": "Some of these results are doubtful; see the notes after them.", "values": {"net_doping_per_cm3": [1e+18, 1e+19, 1e+20, 1e+21], "seebeck_coefficient_microvolt_per_K": {"300 K": [359, 181, 77, 27], "600 K": [483, 294, 143, 55], "900 K": [334, 367, 198, 84]}, "seebeck_coefficient_with_scattering_by_density_of_states_microvolt_per_K": {"300 K": [292, 114, 26, -3], "600 K": [392, 204, 62, -3], "900 K": [235, 264, 102, 3]}, "conductivity_over_relaxation_time_1e18_per_ohm_m_s": {"300 K": [0.15, 1.4, 11, 74], "600 K": [0.13, 1.2, 11, 70], "900 K": [0.17, 1.1, 9.6, 66]}, "undoped_seebeck_coefficient_microvolt_per_K": {"300 K": -23, "600 K": 4, "900 K": 21}, "undoped_seebeck_coefficient_with_scattering_by_density_of_states_microvolt_per_K": {"300 K": 33, "600 K": -20, "900 K": -35}, "undoped_conductivity_over_relaxation_time_1e18_per_ohm_m_s": {"300 K": 4.8e-06, "600 K": 0.008, "900 K": 0.13}, "undoped_carriers_of_each_sign_per_cm3": {"300 K": 15000000000000.0, "600 K": 3.2e+16, "900 K": 6e+17}, "fermi_level_below_the_valence_band_top_eV": {"300 K": [-0.04, 0.03, 0.16, 0.47], "600 K": [-0.15, -0.03, 0.14, 0.45], "900 K": [-0.28, -0.11, 0.1, 0.42]}, "conductivity_mass_in_electron_masses": {"300 K": [0.18, 0.2, 0.25, 0.38], "600 K": [0.23, 0.23, 0.27, 0.4], "900 K": [0.26, 0.27, 0.29, 0.43]}, "seebeck_mass_in_electron_masses": {"300 K": [0.35, 0.38, 0.58, 0.89], "600 K": [0.47, 0.49, 0.61, 0.93], "900 K": [0.58, 0.6, 0.68, 0.97]}, "highest_power_factor_over_relaxation_time_1e10_W_per_m_K2_s": {"300 K": 6.8, "600 K": 24, "900 K": 48}, "doping_at_that_power_factor_per_cm3": {"300 K": 2e+20, "600 K": 3e+20, "900 K": 5e+20}, "seebeck_coefficient_at_that_power_factor_microvolt_per_K": {"300 K": 64, "600 K": 90, "900 K": 109}, "with_a_coefficient_of_at_least_100_microvolt_per_K": {"highest_power_factor_over_relaxation_time_1e10_W_per_m_K2_s": {"300 K": 5.9, "600 K": 24}, "doping_at_that_power_factor_per_cm3": {"300 K": 5e+19, "600 K": 3e+20}, "seebeck_coefficient_at_that_power_factor_microvolt_per_K": {"300 K": 100, "600 K": 101}}, "gap_of_these_bands_eV": 0.66}, "structure": {"cell": {"a": 9.545}, "sites": [["Ca", "24e", 0.2424, 0, 0], ["Ge", "8c", 0.25, 0.25, 0.25], ["N", "4a", 0, 0, 0], ["F", "4b", 0.5, 0.5, 0.5]], "relaxed_in": "r²SCAN", "starting_structure": "a calculated one from the Alexandria database"}, "ground_state": {"method": "r²SCAN", "program": "dft", "energy_above_hull_meV_per_atom": 0, "magnetic_order": "none"}, "notes_on_the_results": {"notes": ["The bands are r²SCAN's, corrected by a fit to HSE06's own levels at 44 k-points. Near the edges the fit misses a point that is left out of it by about 5 meV, on average.", "The bands have a gap of 0.66 eV, against a gap of 0.40 eV in r²SCAN with spin–orbit coupling. HSE06 was made self-consistent on a thin k-mesh, which can widen a narrow gap by about 0.05 eV.", "Within 0.3 eV of their top, the valence bands have maxima at Γ (one valley, shared by 2 bands) and at Γ (one valley, 0.15 eV lower).", "The sums count the calculated bands' states within 1.2 eV of the band edges, with BoltzTraP2's limit on the Fermi function's argument (fd._FD_XMAX) set to 60. For the second set, our script finds the mean squared velocity at each energy in bins of 0.005 meV, on up to eight randomly shifted k-meshes.", "BoltzTraP2 interpolated the bands from 90 k-points that symmetry leaves distinct, and misses further points near the edges by about 2 meV. As a check, the sums were repeated with those further points in the interpolation, with other random shifts. That changes the given tables of Seebeck coefficients and conductivities by 6% or less, with a coefficient's size taken as at least 86 μV/K and at most 500.", "The undoped crystal's own electrons and holes change the coefficient by 10 μV/K or more up to 10¹⁸ per cm³ at 900 K, and the second set's often at heavier doping and lower temperature too. Those values hang on the gap, and on giving electrons and holes the same relaxation time.", "The undoped values hang on the gap, and the coefficient above all on the assumption that electrons and holes have the same relaxation time. At 300, 600 and 900 K the two sets disagree even in its sign, so the bands alone don't settle it. At 300 and 600 K they hold only for a perfect crystal, since a real one's defects can outnumber so few carriers.", "The highest power factor is sought among the dopings of 10¹⁷ to 10²¹ per cm³ that give the coefficient the carriers' own sign, and leave the Fermi level within 0.5 eV of the gap. At 300 and 600 K its coefficient is under 100 μV/K in size, so the carriers' own conduction of heat would leave a poor thermoelectric.", "The remaining notes are on the crystal's structure and ground state.", "In r²SCAN, a gap as narrow as this crystal's is often half the real one, or less."]}, "run_times": {"this_property": ["r²SCAN+SOC single point with band energies, 6 runs (10 atoms, 5×5×5 k-mesh): from 8 s (bands at 5 k-points) to 17 s (bands at 25 k-points) on 16 vCPUs (AMD EPYC), summing to 75 s.", "r²SCAN+SOC single point with band energies (10 atoms, 5×5×5 k-mesh, bands at 3 k-points): 13 s on 4 vCPUs (AMD EPYC).", "Gaussian-process model of a hybrid's correction to the bands, 3 runs: 1 to 2 s each on 4 vCPUs (Intel Xeon), summing to 5 s.", "HSE06+SOC single point with band energies, 2 runs (10 atoms, 16 k-points, light settings): 51 s (bands at 23 k-points) and 75 s (bands at 18 k-points) on 16 vCPUs (AMD EPYC).", "BoltzTraP2, band interpolation and Boltzmann transport, 2 runs (10 atoms, 8 bands): 19 s (90 irreducible k-points) and 22 s (114 irreducible k-points) on 4 vCPUs (AMD EPYC).", "BoltzTraP2, band interpolation and search for valleys (10 atoms, 8 bands, 90 irreducible k-points): 8 s on 4 vCPUs (Intel Xeon).", "Together these used 58 vCPU-minutes."]}}